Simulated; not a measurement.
{"formula": "C6H12PN3", "space_group": "R3m", "property": "orbital make-up of the electronic states", "method": {"name": "r²SCAN+rVV10, with Löwdin's projections of the states", "program": "our DFT code", "known_error": "In our tests on 61 crystals, our DFT code and VASP agreed within 0.05 eV on a centre and 1 point on a share nine times in ten, but another choice of orbitals often changes a share by 10 to 60% of itself, and typically moves a centre by 0.1 eV, or by 0.3 for an early metal's d and 0.7 for a metal's p."}, "notes": ["Our DFT code projects the states on free atoms' orbitals, made orthogonal by Löwdin's method, and our own script averages over energy, so counts and shares are approximate.", "A shell's centre is the mean energy of the middle 80% of its filled states, over all its element's atoms, and its marks are the means around their 10% and 90% points. Its count includes its share of the bonds, so a formally empty shell has one too.", "Energies are from the valence-band top, and states are counted down to −12 eV. A shell may have gaps between its marks, so its centre is a mean and needn't be a level. Weight in a distant band can pull a mark far out, and the centre too.", "The shares of the highest filled and the lowest empty state are means over any states that are degenerate with them. Those within 0.3 eV can differ, since a flatter band nearby can outweigh that state.", "The rest of the states lies in shells that aren't named, such as most elements' outer s, or in no orbital, as between the atoms.", "The remaining notes are on the crystal's structure and ground state.", "In a crystal of molecules, the gap in r²SCAN+rVV10 was typically 35 to 45% narrower than by G₀W₀ in our tests."], "caution": "Some of these results are doubtful; see the notes after them.", "values": {"filled_shells": {"C 2p": {"electrons_per_atom": 2.9, "centre_eV": -6.04, "lower_mark_eV": -9.9, "upper_mark_eV": -3.9}, "H 1s": {"electrons_per_atom": 0.7, "centre_eV": -6.08, "lower_mark_eV": -10.6, "upper_mark_eV": -3.6}, "P 3p": {"electrons_per_atom": 2.9, "centre_eV": -2.68, "lower_mark_eV": -7.7, "upper_mark_eV": -0.3}, "N 2p": {"electrons_per_atom": 3.4, "centre_eV": -4.32, "lower_mark_eV": -9.6, "upper_mark_eV": -0.2}}, "shares_within_0.3_eV_of_the_valence_band_top_percent": {"N 2p": 67, "P 3p": 13, "C 2p": 8, "H 1s": 6, "the rest": 6}, "shares_within_0.3_eV_of_the_conduction_band_bottom_percent": {"P 3p": 29, "C 2p": 13, "H 1s": 13, "N 2p": 6, "the rest": 39}, "shares_of_the_highest_filled_state_percent": {"N 2p": 70, "P 3p": 11, "C 2p": 8, "H 1s": 5, "the rest": 6}, "shares_of_the_lowest_empty_state_percent": {"P 3p": 24, "H 1s": 17, "C 2p": 16, "N 2p": 3, "the rest": 39}}, "structure": {"cell": {"a": 9.339, "c": 6.889}, "sites": [["C", "9b", 0.0847, 0.9153, 0], ["C", "9b", 0.2343, 0.7657, 0.3906], ["H", "9b", 0.0841, 0.9159, 0.1589], ["H", "9b", 0.1486, 0.8514, 0.9472], ["H", "18c", 0.1038, 0.3982, 0.3496], ["P", "3a", 0, 0, 0.582], ["N", "9b", 0.2456, 0.7544, 0.6018]], "relaxed_in": "r²SCAN+rVV10", "starting_structure": "a measured one from the Crystallography Open Database"}, "ground_state": {"method": "r²SCAN+rVV10", "program": "our DFT code", "energy_above_hull_meV_per_atom": 231, "magnetic_order": "none"}, "notes_on_the_results": {"notes": ["What a shell has below the lowest energy that is counted, as in the 2s bands of N, O and F, is left out, so its count can be short. That limit may run through a band here, so the marks and centres of H 1s may depend on it.", "The remaining notes are on the crystal's structure and ground state.", "Its volume ends 7% smaller than in the measured structure from which it began. The calculation leaves out thermal and zero-point expansion."]}, "run_times": {"this_property": ["Our DFT code, r²SCAN+rVV10 single point with density of states (22 atoms, 5×5×5 k-mesh, 11×11×11 k-mesh for the density of states): 13 s on 16 vCPUs (AMD EPYC)."]}}